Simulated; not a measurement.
{"formula": "YBiCu2O2S2", "space_group": "P4mm", "property": "surface energy and band edges", "of": {"face": "(1 0 1)", "terminations": ["S, with CuO at 0.54 Å beneath it as cut", "S, with CuO at 0.63 Å beneath it as cut"]}, "method": {"name": "r²SCAN on a slab", "program": "dft"}, "notes": ["The cut breaks 5.6 Cu–S (2.36 to 2.42 Å), 5.6 Y–S (3.07 Å), 2.8 Bi–O (2.27 Å) and 2.8 Y–O (2.26 Å) bonds per nm², besides 5.6 Bi–S (3.23 Å) and 5.6 Cu–Cu (2.71 Å) contacts, for the two new faces together.", "The slab's two sides differ, so its energy and stress are their means, and any pair of numbers is in the order of the terminations.", "The slab is bare and stoichiometric. A learned potential (PET-OMat) chose its cut.", "The values leave out spin–orbit coupling.", "The remaining notes are on the crystal's structure and ground state.", "r²SCAN binds monovalent Cu in oxides too weakly against divalent Cu and the metal, by about 0.1 eV for each Cu atom in our test against measurement. So it makes Cu₂O unstable against CuO and Cu, though the real one is stable.", "r²SCAN puts Cu's and Ag's filled d levels too high, so such a compound's gap is typically 0.6 to 1.1 eV too narrow, and can close.", "With spin–orbit coupling a gap in r²SCAN is usually too narrow, so it needn't be nearer the real one than the gap without."], "caution": "Some of these results are doubtful; see the notes after them.", "values": {"mean_surface_energy_J_per_m2": null, "ionisation_energy_eV": null, "electron_affinity_eV": null}, "structure": {"cell": {"a": 3.826, "c": 8.506}, "sites": [["Y", "1a", 0, 0, 0], ["Bi", "1b", 0.5, 0.5, 0.285], ["Cu", "2c", 0.5, 0, 0.6555], ["O", "2c", 0.5, 0, 0.1411], ["S", "1a", 0, 0, 0.4923], ["S", "1b", 0.5, 0.5, 0.8301]], "relaxed_in": "r²SCAN", "starting_structure": "a calculated one from the Open Quantum Materials Database", "slab": {"atoms": 40, "thickness_A": 17.4, "surface_cell": {"a": 3.83, "b": 9.33, "gamma": 90.0}}}, "ground_state": {"method": "r²SCAN", "program": "dft", "energy_above_hull_meV_per_atom": 25, "magnetic_order": "none"}, "notes_on_the_results": {"notes": ["As cut, the slab has an electric field inside, from a polar cut or from charge that passes between its sides, and it wasn't relaxed. Another termination of this face needn't have one. Such a field tilts a slab's levels, and makes its energy depend on its thickness. So its figures are unreliable, and none is given as a value."], "on_the_method": {"known_error": "None applies, since it gives no value."}}, "run_times": {"this_property": ["The learned potential PET-OMat, first guess at the structure, which DFT may not use (8 atoms): 11 s on 4 vCPUs (AMD EPYC).", "The learned potential PET-OMat, screening and relaxations of candidate slabs, 5 runs (at most 128 atoms): from 33 s (1 face) to 6.3 min (13 faces) on 16 vCPUs, summing to 11 min.", "r²SCAN single point, 24 runs: from 19 s (16 atoms, 800 k-points) to 8.5 min (64 atoms, 60 k-points, cell with vacuum) on 16 vCPUs (Intel Xeon), summing to 47 min.", "r²SCAN single point, 16 runs: from 11 s (8 atoms, 126 k-points) to 2.3 min (8 atoms, 1,725 k-points) on 4 vCPUs (Intel Xeon), summing to 13 min.", "r²SCAN relaxation in a fixed cell, 9 runs (cell with vacuum): from 13 s (24 atoms, 10 k-points, 5 steps) to 11 min (128 atoms, 6 k-points, 12 steps) on 16 vCPUs (Intel Xeon), summing to 23 min.", "r²SCAN single point with band energies, 4 runs (cell with vacuum): from 1.9 min (40 atoms, 32 k-points, bands at 26 k-points) to 9.6 min (128 atoms, 8 k-points, bands at 14 k-points) on 16 vCPUs (Intel Xeon), summing to 21 min.", "r²SCAN single point with band energies, 2 runs (8 atoms, bands at 1 k-point): 10 s (128 k-points) and 10 s (64 k-points) on 4 vCPUs (Intel Xeon).", "HSE06 single point with band energies (8 atoms, 128 k-points, bands at 1 k-point): 19 s on 16 vCPUs (AMD EPYC).", "HSE06 single point, 3 runs (cell with vacuum): from 58 s (24 atoms, 10 k-points) to 9.7 min (40 atoms, 12 k-points) on 16 vCPUs (Intel Xeon), summing to 12 min.", "Together these used 31 vCPU-hours.", "These runs were for 8 cuts of its faces together."]}}